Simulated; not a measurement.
{"formula": "C9H18Cu2N7", "space_group": "P-1", "property": "magnetic ground state among collinear orders", "method": {"name": "r²SCAN+rVV10", "program": "dft", "known_error": "On insulators without a U in our tests, it told rightly whether a magnet has a net moment or is an antiferromagnet in 124 of 135, missed measured ordered moments by 0.4 μB on average, and gave an order to 9 of 22 that really have none. Its competing phases and elements may have used any of our builds. Put on one zero, their energies agreed within 0.13 meV per atom in nine of ten, but about one magnetic run in fifty ended in another state."}, "notes": ["The moments are spins alone, and a site's is that within a sphere whose radius is about 0.4 of its atom's shortest bond.", "A label such as Cu1 counts that element's sites, in the structure's order.", "Without a U, the gap in r²SCAN+rVV10 of a compound with moments on an open d shell can be several times too narrow."], "caution": "Some of these results are doubtful; see the notes after them.", "values": {"magnetic_order": "ferromagnetic", "kind_of_order_is_decided_in_this_method": false, "net_moment_μB_per_formula_unit": 1.0, "magnetisation_T": 0.036, "site_moments_μB": {"Cu1": 0.62, "N1": 0.04, "N2": 0.03, "N3": 0.03, "N6": 0.04}, "list_of_orders": [{"order": "spins opposed in all of the Cu1–Cu1 pairs at 5.49 Å, none at 6.90 Å, none at 7.17 Å and all at 7.70 Å", "energy_meV_per_magnetic_atom": -0.1}, {"order": "spins opposed in none of the Cu1–Cu1 pairs at 5.49 Å, none at 6.90 Å, none at 7.17 Å and all at 7.70 Å", "energy_meV_per_magnetic_atom": 0.0}, {"order": "spins opposed in none of the Cu1–Cu1 pairs at 5.49 Å, all at 6.90 Å, none at 7.17 Å and all at 7.70 Å", "energy_meV_per_magnetic_atom": 0.0}, {"order": "spins opposed in all of the Cu1–Cu1 pairs at 5.49 Å, all at 6.90 Å, none at 7.17 Å and all at 7.70 Å", "energy_meV_per_magnetic_atom": 0.0}, {"order": "parallel spins", "energy_meV_per_magnetic_atom": 0}]}, "structure": {"cell": {"a": 7.165, "b": 8.613, "c": 11.399, "alpha": 78, "beta": 72.52, "gamma": 82.06}, "sites": [["Cu", "2i", 0.1021, 0.2358, 0.2947], ["Cu", "2i", 0.4029, 0.0938, 0.6623], ["C", "2i", 0.0648, 0.5381, 0.1562], ["C", "2i", 0.1561, 0.4923, 0.6287], ["C", "2i", 0.2526, 0.0392, 0.1051], ["C", "2i", 0.251, 0.2119, 0.0409], ["C", "2i", 0.2685, 0.4794, 0.0856], ["C", "2i", 0.2874, 0.6154, 0.6289], ["C", "2i", 0.3072, 0.1373, 0.5194], ["C", "2i", 0.3213, 0.9224, 0.795], ["C", "2i", 0.4339, 0.7621, 0.3193], ["N", "2i", 0.0419, 0.4747, 0.2896], ["N", "2i", 0.1149, 0.0291, 0.2322], ["N", "2i", 0.1846, 0.7733, 0.6014], ["N", "2i", 0.2453, 0.1664, 0.4328], ["N", "2i", 0.2745, 0.8129, 0.8742], ["N", "2i", 0.2968, 0.305, 0.1223], ["N", "2i", 0.3271, 0.6771, 0.3103], ["H", "2i", 0.0233, 0.9815, 0.771], ["H", "2i", 0.0483, 0.5062, 0.872], ["H", "2i", 0.047, 0.6687, 0.1384], ["H", "2i", 0.1042, 0.254, 0.0314], ["H", "2i", 0.1429, 0.5256, 0.3141], ["H", "2i", 0.1445, 0.5007, 0.5341], ["H", "2i", 0.1542, 0.9296, 0.2881], ["H", "2i", 0.2157, 0.9639, 0.0505], ["H", "2i", 0.2167, 0.3714, 0.6575], ["H", "2i", 0.1922, 0.7981, 0.5088], ["H", "2i", 0.2546, 0.8593, 0.6166], ["H", "2i", 0.2924, 0.5158, -0.0152], ["H", "2i", 0.3125, 0.6045, 0.7202], ["H", "2i", 0.3561, 0.2268, 0.9476], ["H", "2i", 0.3986, 0.9973, 0.1157], ["H", "2i", 0.3753, 0.5333, 0.1124], ["H", "2i", 0.4305, 0.6025, 0.5607], ["H", "2i", 0.4381, 0.2725, 0.1255]], "relaxed_in": "r²SCAN+rVV10", "starting_structure": "a measured one from the Crystallography Open Database"}, "ground_state": {"method": "r²SCAN+rVV10", "program": "dft", "energy_above_hull_meV_per_atom": 182}, "notes_on_the_results": {"notes": ["By their coarse meshes of k-points, the list's energies can be several meV off.", "The lowest orders that were compared lie within 1 meV per magnetic atom of each other, so in this method the crystal would order only below about 10 K, if at all, unless other pairs of spins couple more strongly.", "Its volume ends 6% smaller than in the measured structure from which it began. The calculation leaves out thermal and zero-point expansion.", "The magnetic order is undecided, since the lowest states are too close to rank with confidence. One of them has opposed spins and no net moment, and the values are for another.", "This is the lowest state found from 17 collinear starts. The list's distances and energies, per magnetic atom, are from rougher runs with fewer k-points, on the structure relaxed from parallel spins. The differences below zero are too small for those runs to tell, and the lowest had no final run. The gap depends on the order: in r²SCAN+rVV10 and on the same k-points, another state, with opposed spins and no net moment, has a gap that is 0.06 eV wider. The list leaves out further states, from 0.0 up. The atoms that count as magnetic here are half of the Cu."]}}